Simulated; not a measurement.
{"step": "SiN(CH3)2* → N(CH3)2* + Si*", "face": "C49-TiSi₂(021)", "about": "Part of a network of reactions for the thermal atomic layer deposition of TiSi2 on itself. The slab was cut from the crystal at rev-vdW-DF2's lattice (a = 3.537, b = 13.585, c = 3.572 Å), and is 8.6 Å thick, with its lowest 56% of atoms held and Si outermost. In rev-vdW-DF2 it had the lowest surface energy, by only 0.1%, of 34 endings of 9 low-index faces that aren't polar, each in its smallest cell, at chemical potentials midway between those of the film's equilibria with its two neighbouring solids. In rev-vdW-DF2's tests of this slab with Cl, CO and an adatom, a finer k-mesh than the energies' moved an energy of adsorption by up to 0.010 eV (0.7%), a wider cell (where the site was the same) by 0.01 eV (0.8%), and more held layers by 0.04 eV (3.3%), where the percentages are of those energies' mean size. By rev-vdW-DF2's static energies this ending would take up more Si even at the film's Si-poor limit, so a lone fragment here binds to a face that would probably be partly covered. The solid TiSi2 of a cycle's reactions is the usual form, against which this one's static energy is -0.015 eV an atom in rev-vdW-DF2. The film is taken to be this form of the crystal, though it may grow in another, or be amorphous.", "method": "Plane-wave PAW DFT in our DFT code. rev-vdW-DF2 made the structures and vibrations, from starts that learned potentials proposed, and r²SCAN+rVV10, optB88-vdW and RPBE are single points on those structures. optB88-vdW is close kin to rev-vdW-DF2, so their agreement shows little, and RPBE has no dispersion, so it binds large fragments too weakly. A star marks what is adsorbed. Each fragment is alone in its cell on a clean face, where a film that grows is crowded and rough. Energies are electronic, with no zero-point energy unless they say so. The slab is Ti30Si60, with its lowest 50 atoms held, in a cell of 1.36 nm² by 25 Å, with a dipole correction. Its k-mesh is 2×2 shifted for structures and 3×3 for energies, which are extrapolated from a Gaussian smearing of 0.2 eV. Each energy had a search for lower electronic states. rev-vdW-DF2's also tested for a magnet, and the other methods have spin only where it found one. Wavenumbers are with the slab held still, so by the reduced mass the stretch of a bond to one of its atoms is too low, by up to about half where that atom is much the lighter. Reactants and products are each at their lowest found, and apart, from runs that aren't among those timed here. Atoms count as bonded within 1.22 times the sum of their covalent radii plus 0.1 Å, and hollows of different stacking aren't told apart.", "search": "The learned potential PET-MAD began 18 scans and 40 guesses with the bonds half made, and refined the lowest, which it also tried at 24 other places. Another learned potential climbed from 32 copies of the lowest tops. DFT tried 3 of the lowest paths, and a lower one may exist. Moves between sites and conformers are taken to be faster than the step. One calculator jumped between all these structures, which is the likely cause of any warning on its trajectory's energy.", "known_errors": ["Against 15 barriers of small molecules on Ru, Rh, Ir and NiAl, derived from measurements (three are those of functionals that match molecular beams, one of them RPBE), the mean absolute error was 0.41 eV (46% of the mean size) in rev-vdW-DF2, 0.50 (55%) in r²SCAN+rVV10, 0.35 (39%) in optB88-vdW and 0.16 (18%) in RPBE. On average rev-vdW-DF2 put the 7 from the gas 0.56 eV (77%) too low, the 5 splittings on the surface 0.29 eV (31%) too low and the 3 recombinations 0.28 eV (22%) too high. In rev-vdW-DF2, 29 differences between them of over 0.2 eV (0.87 on average) were 58% off, and 86% had the right sign. So rev-vdW-DF2 missed our pass mark (0.2 eV and 25%, with differences under 50% off and 85% right in sign). RPBE met it. Trends between faces are barely tested. No measured case had a halogen, a precursor or a large ligand, or was on Mo or a silicide.", "A random 162 steps were searched again on PET-MAD alone, about three times as hard and from another seed. In rev-vdW-DF2 its top was over 0.1 eV lower (about 14% of a typical barrier) in 24, and that much higher in 11. Only 10 of the lower ones were converged saddles that lead to the products, and those were at most 0.5 eV lower.", "As a test of the program alone, VASP made r²SCAN+rVV10 single points on the same structures for 1099 steps of smaller fragments without spin. Its barriers differed from our DFT code's by a mean 0.004 eV (0.6% of their mean size), and by at most 0.03."], "outcome": "The top is a saddle that was converged on DFT's forces, with a negative curvature along its mode. DFT relaxations from its two sides gave the structures before and after it. Those could stop at 0.05 eV/Å, so either may be a shelf and no true minimum.", "top_above_the_reactants_eV": {"rev-vdW-DF2": 0.66, "r²SCAN+rVV10": 0.79, "optB88-vdW": 0.6, "RPBE": 0.84, "range": "0.24 eV, 33% of their mean size (0.19 eV without RPBE)"}, "reaction_energy_eV": {"rev-vdW-DF2": -0.11, "r²SCAN+rVV10": -0.13, "optB88-vdW": -0.16, "RPBE": 0.3, "range": "0.46 eV, 263% of their mean size (0.05 eV without RPBE)", "signs": "differ, but only by RPBE's"}, "rates": {"about": "By transition-state theory, at kT/h over the highest in free energy of the top and the two sides, with no tunnelling, diffusion or count of equivalent paths. Where two fragments meet, a constant is per site, and is to be multiplied by both coverages. The adsorbate's atoms vibrate harmonically on a rigid slab, with imaginary modes and those under 50 cm⁻¹ raised to that, which understates the entropy of what is loosely bound.", "°C": [200, 300, 400], "forward": {"rev-vdW-DF2_zero_point_change_to_the_top_eV": -0.02, "rev-vdW-DF2_prefactor_over_the_top_at_300_°C_per_s": "5.1e+11", "log10_rate_constant_per_s": {"rev-vdW-DF2": [4.9, 6.1, 7.0], "r²SCAN+rVV10": [3.5, 5.0, 6.0], "optB88-vdW": [5.6, 6.7, 7.4], "RPBE": [3.1, 4.6, 5.6], "range": [2.5, 2.1, 1.8], "range_without_RPBE": [2.1, 1.7, 1.4]}}, "backward": {"rev-vdW-DF2_zero_point_change_to_the_top_eV": -0.04, "rev-vdW-DF2_prefactor_over_the_top_at_300_°C_per_s": "1.1e+13", "log10_rate_constant_per_s": {"rev-vdW-DF2": [5.2, 6.6, 7.6], "r²SCAN+rVV10": [3.6, 5.3, 6.5], "optB88-vdW": [5.3, 6.7, 7.7], "RPBE": [7.8, 8.7, 9.4], "range": [4.2, 3.4, 2.9], "range_without_RPBE": [1.7, 1.4, 1.2]}}}, "in_rev-vdW-DF2": {"apart": {"SiN(CH3)2*": "Si to 4 Si and 2 Ti", "N(CH3)2*": "N to 1 Si and 1 Ti", "Si*": "Si to 2 Si and 2 Ti"}, "along_the_path": {"before": {"eV_against_the_top_on_the_structures_mesh": -0.07, "parting_N5–Si10_Å": 2.09, "bonded": "N to 1 Si; Si to 2 Si and 1 Ti"}, "top": {"eV_against_the_top_on_the_structures_mesh": 0.0, "parting_N5–Si10_Å": 2.64, "bonded": "N to 1 Si; Si to 2 Si and 1 Ti"}, "after": {"eV_against_the_top_on_the_structures_mesh": -0.19, "parting_N5–Si10_Å": 4.13, "bonded": "N to 1 Si; Si to 2 Si and 2 Ti"}}, "at_the_top": {"bonds_to_the_slab_Å": {"N5–Si(s)": [1.82], "Si10–Si(s)": [2.36, 2.4], "Si10–Ti(s)": [2.73]}, "own_bonds_Å": {"C1–N5": 1.47, "N5–C6": 1.46}, "bader_charge_e": -0.59, "bader_charges_e": {"C1": 0.31, "N5": -1.36, "C6": 0.32, "Si10": 0.08}, "work_function_eV": {"clean": 4.95, "with_it": 4.56}, "d_band_centre_of_the_bonded_atoms_when_clean_eV": 1.01, "largest_move_of_a_slab_atom_Å": 0.17, "wavenumbers_cm-1": "85i 87 93 118 174 205 221 255 260 275 307 495 896 1027 1064 1110 1121 1209 1382 1404 1413 1427 1429 1445 2882 2890 2949 2956 2984 2992", "structure_Å": "C1 0.00 0.00 2.72; H2 -0.96 0.01 2.18; H3 0.19 -1.03 3.07; H4 -0.08 0.66 3.60; N5 1.08 0.48 1.84; C6 2.36 0.52 2.55; H7 2.69 -0.50 2.84; H8 3.14 0.96 1.91; H9 2.26 1.13 3.46; Si10 0.31 2.92 1.20; Si(s) 0.98 -0.15 0.14; Ti(s) 0.78 2.15 -1.37; Si(s) 0.66 4.78 -0.28; Si(s) -1.60 2.07 0.10"}}, "run_times": ["a search for a fragment's poses with the learned potential PET-MAD (100 atoms): 654 s on 16 vCPUs (Intel Xeon).", "a search for a step's saddles with the learned potential PET-MAD (100 atoms): 1,328 s on 16 vCPUs (AMD EPYC).", "rev-vdW-DF2 search for a saddle and its ends in our DFT code, with the learned potential PET-MAD choosing the steps (100 atoms): 1,065 s on 16 vCPUs (Intel Xeon).", "rev-vdW-DF2 relaxation of a slab in our DFT code (90 atoms): 52 s on 16 vCPUs (Intel Xeon).", "rev-vdW-DF2 single point on a slab in our DFT code, with a search for lower electronic states, 3 runs (90 to 100 atoms): 31 to 877 s each on 16 vCPUs (AMD EPYC, Intel Xeon).", "r²SCAN+rVV10 single point on a slab in our DFT code, with a search for lower electronic states, 2 runs (90 to 100 atoms): 119 to 431 s each on 16 vCPUs (AMD EPYC, Intel Xeon).", "optB88-vdW single point on a slab in our DFT code, with a search for lower electronic states, 2 runs (90 to 100 atoms): 33 to 45 s each on 16 vCPUs (AMD EPYC).", "RPBE single point on a slab in our DFT code, with a search for lower electronic states, 2 runs (90 to 100 atoms): 44 to 140 s each on 16 vCPUs (AMD EPYC, Intel Xeon).", "searches for saddles and their ends with a learned potential, and not DFT (100 atoms): 28 s on one shared H100.", "rev-vdW-DF2 force constants of an adsorbate by finite differences in our DFT code, 2 runs (100 atoms): 765 to 1,864 s each on 16 vCPUs (Intel Xeon)."]}